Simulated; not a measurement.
{"series": "the passivants of one O vacancy (at O90, a vacancy of O) in a stack of amorphous HfO₂ on amorphous Al₂O₃, by the passivant", "what_changes": "the passivant", "about": "These values are gathered from the members' own records, and the series may have further members that aren't given here. A pair of members is compared in the methods that have both. The methods disagree on it if two put it in opposite orders, each by more than any stated margin, and it's otherwise too close to tell if one is within that margin. Signs are counted likewise. A percentage is null where the mean size is within the margin. Agreement between methods doesn't show that they're right.", "quantities": [{"quantity": "the binding energy against the free atoms or radicals, in eV, with the Fermi level at mid-gap in amorphous HfO₂", "methods_and_checks": ["Plane-wave PAW DFT, with waves that fade out about a cutoff of 510 eV and end at 561, the one k-point (¼, ¼, ¼) and 0.01 eV of Gaussian smearing. The meta-GGA r²SCAN and the screened hybrid HSE06 each relaxed all the atoms, at a fixed lattice. The learned potential PET-MAD proposed the forms. Each defect is in its lowest held charge, and a group such as OH is whole unless a note says otherwise. A layer's band edges are calculated apart, in the same functional on a k-mesh, and lined up by the potential at its inner atoms. They are the bulk material's, and lack a thin layer's confinement, though a monolayer's are those of the lone sheet. A crystal's have r²SCAN's shift from spin–orbit coupling, which nothing else has, and a glass's lie in the tails of its bands. Against 10 measured activation energies of H₂'s reaction with dangling bonds and of the H's loss, with zero-point terms, HSE06 was 0.35 eV off on average (16% of their size). That missed our marks, but beat predicting no change between like cases. The others' mean misses were: HISS 0.36 eV (17%), r²SCAN 0.39 eV (18%). At the Si and Ge of a channel, its barriers counted from H₂ in the gas were on average 0.33 eV too low (21%), and its energies to free an H atom 0.48 eV too high (18%). Some of the measured barriers count from H₂ dissolved in the oxide, which could move that first error by 0.1 eV (6%) either way. Those are all in Si, SiGe, SiC or SiO₂, and no other material's, passivant's or step's energy was checked. r²SCAN's anharmonic X–H stretches were on average 2.6% from 12 measured ones, some of them on free surfaces. That failed our check, as it did no better between like cases than predicting no change. Against 10 measured levels of dangling bonds at Si and SiC under SiO₂, HSE06 was 0.58 eV off on average (28% of the gap). That failed our check, as it did no better between like cases than predicting no change. On Si its +1/0 levels were on average 0.31 eV too low (28%), and its 0/−1 levels 0.13 eV too high (12%). On SiC those of a C adatom over a second-layer C, which may not be the measured centre, were 2.01 eV too high (62%). Against 46 measured levels of main-group defects in bulk crystals, placed in the middle of such stacks' channels, HSE06 gave a value for 43, and was 0.13 eV off on average (7% of the gap). That missed our marks, but beat predicting no change between like cases. Against 24 measured levels of transition metals placed likewise, HSE06 was 0.18 eV off on average (13% of the gap). That passed our check. Against 9 measured levels in insulators, which are less surely assigned, HSE06 gave a value for 7, and was 0.54 eV off on average (8% of the insulator's calculated gap), mostly too low. That missed our marks, but beat predicting no change between like cases. Against 36 measured valence offsets at insulators, HSE06 was 0.73 eV off on average (36% of their size), mostly too low. That missed our marks, but beat predicting no change between like cases. HSE06's isotropic hyperfine couplings were a median of 22% from 9 measured ones. That missed our marks, but beat predicting no change between like cases. For amorphous HfO₂ on amorphous Al₂O₃, the HSE06 barrier for electrons from amorphous HfO₂ into amorphous Al₂O₃, as a mean over its interfaces, is 0.35 eV (126%) under the difference of their measured barriers on Si, and has the opposite sign, so which side's band edge is the higher is probably wrong here."], "members": [{"member": "F", "note": "At mid-gap HSE06 has the charge +2 when bare, and +1 with the passivant. Bare: In HSE06's charge +2 and +1 the atoms that have moved or rebonded reach nearly or right across the cell, so that form may need its own periodic images. Bare: In charge +1 the atoms ended in different forms in HSE06 and r²SCAN, so part of their difference is one of structure. With the passivant: In HSE06's charge +1 the stack has rebonded well beyond the defect, and an atom over 5 Å away has moved by over 1 Å. Its energy and levels include that rearrangement.", "HSE06": 5.17, "HISS": 5.18, "r²SCAN": 5.73}, {"member": "H", "note": "At mid-gap HSE06 has the charge +2 when bare, and +3 with the passivant. Bare: In HSE06's charge +2 and +1 the atoms that have moved or rebonded reach nearly or right across the cell, so that form may need its own periodic images. In HSE06's charge +3 the passivant has left the vacancy's neighbours, and bonds only to O213. The vacancy has itself moved or spread, so that charge's energies and levels include a rearrangement, which the bare defect's may lack. In HSE06's charge +2 the passivant has left the vacancy's neighbours, and bonds only to O213. That charge's energies and levels are those of the open vacancy with the passivant beside it. Bare: In charge +1 the atoms ended in different forms in HSE06 and r²SCAN, so part of their difference is one of structure. With the passivant: In HSE06 these atoms have left their sites in the clean stack, by up to 2.1 Å: in charge +3, O213. The energies and levels of such a charge include that rearrangement. With the passivant: In charge +1 the atoms ended in different forms in HSE06 and r²SCAN, so part of their difference is one of structure. With the passivant: In HSE06's charge +1 the stack has rebonded well beyond the defect, and an atom over 5 Å away has moved by over 1 Å. Its energy and levels include that rearrangement. With the passivant: In HSE06 the far atoms' potential fits the model of charge +3 poorly, so its correction is less sure.", "HSE06": 2.77, "HISS": 2.9, "r²SCAN": 2.58}], "agreement": {"margin": 0.05, "all methods": {"on_each_member's_sign": {"agree": 2, "disagree": 0}, "on_each_pair's_order": {"agree": 1, "disagree": 0}}, "HISS against HSE06": {"on_each_member's_sign": {"agree": 2, "disagree": 0}, "on_each_pair's_order": {"agree": 1, "disagree": 0}, "mean_difference": 0.07, "mean_absolute_difference_as_percent_of_the_mean_size": 1.8, "mean_absolute_difference_in_changes_between_members_as_percent_of_their_mean_size": 5.0}, "r²SCAN against HSE06": {"on_each_member's_sign": {"agree": 2, "disagree": 0}, "on_each_pair's_order": {"agree": 1, "disagree": 0}, "mean_difference": 0.185, "mean_absolute_difference_as_percent_of_the_mean_size": 9.4, "mean_absolute_difference_in_changes_between_members_as_percent_of_their_mean_size": 31.3}}}, {"quantity": "the energy that passivation takes up, in eV, with atoms exchanged with their elements and the Fermi level at mid-gap in amorphous HfO₂"}]}